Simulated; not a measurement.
{"formula": "MoNiSi", "space_group": "P2_1/m", "property": "Bader charges", "method": {"name": "r²SCAN, with Bader's analysis of the density", "program": "our DFT code", "known_error": "In our tests on over 100 crystals, our DFT code's and VASP's mean charges of an element differed by 0.01 e in the median, and by about 0.3 e at most, in perchlorates, where our DFT code's match a calculation with all the electrons."}, "notes": ["Sites are numbered by element in the order of the structure's list, and are given only where an element's atoms differ by 0.05 e or more.", "A Bader charge is not an oxidation state: in a salt it's usually smaller, and in an alloy it also counts how the atoms share the space.", "Our own script averages the atoms' charges, and gives any maximum of the density on a bond between two like atoms of a non-metal or metalloid to those atoms.", "Electrons between the atoms, as in an electride, count as an atom's unless the density has a maximum there."], "values": {"mean_charges_e": {"Mo": 0.56, "Ni": -0.46, "Si": -0.11}, "charges_of_unlike_sites_e": {"Si1": 0.08, "Si2": -0.27, "Si3": -0.12}, "mean_basin_volumes_Å3": {"Mo": 14.3, "Ni": 11.4, "Si": 12.0}}, "structure": {"cell": {"a": 6.078, "b": 3.563, "c": 10.46, "beta": 90.54}, "sites": [["Mo", "2e", 0.0234, 0.25, 0.2095], ["Mo", "2e", 0.5268, 0.25, 0.1208], ["Mo", "2e", 0.6413, 0.25, 0.4209], ["Ni", "2e", 0.0099, 0.25, 0.5851], ["Ni", "2e", 0.1466, 0.25, 0.96], ["Ni", "2e", 0.6384, 0.25, 0.7021], ["Si", "2e", 0.2302, 0.25, 0.4116], ["Si", "2e", 0.2674, 0.25, 0.7481], ["Si", "2e", 0.7667, 0.25, 0.9158]], "relaxed_in": "r²SCAN", "starting_structure": "a calculated one from the Alexandria database"}, "ground_state": {"method": "r²SCAN", "program": "our DFT code", "energy_above_hull_meV_per_atom": 59, "magnetic_order": "none"}, "notes_on_the_results": {"notes": ["The remaining notes are on the crystal's structure and ground state.", "The crystal lies 59 meV per atom above another structure of this formula, one from our own calculations in space group Cmcm."]}, "run_times": {"this_property": ["Our DFT code, r²SCAN single point with Bader charges (18 atoms, 392 k-points): 52 s on 16 vCPUs (Intel Xeon)."]}}